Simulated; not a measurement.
{"formula": "Cu2ZnAlSe4", "space_group": "I-42m", "property": "optical response and colour of a metal", "method": {"name": "r²SCAN", "program": "dft", "known_error": "In our tests on 21 metals, its reflectance near 633 nm missed the measured one by 4 percentage points in the median, but by 19 to 28 in copper, TiN and AuAl₂, and in an earlier test by 38 in VN."}, "notes": ["The spectrum is that of independent particles, without local fields or spin–orbit coupling. The free electrons' damping isn't calculated, but taken as 0.1 eV. The transitions between bands are smeared by 0.1 eV, and their lifetimes, which would smooth peaks and dips, are left out.", "A reflectance is a flat surface's at normal incidence, and the colour is that of its mirror reflection in daylight. They and ε are means over polarisations. The film is free-standing and has that mean ε, and the sunlight is AM1.5G. The sphere is far smaller than the wavelength, and a value for a range is a mean over photon energy.", "r²SCAN puts the filled d bands of Cu too high, so any transitions from them begin too low, in a true metal by some tenths of an eV.", "The lowest plasmon is taken as the first energy at which ε₁ rises through zero with an ε₂ under 2, or under 5 if that zero is sharp. The strongest peak of energy loss can lie far higher."], "structure": {"cell": {"a": 5.522, "c": 11.322}, "sites": [["Cu", "4d", 0, 0.5, 0.25], ["Zn", "2a", 0, 0, 0], ["Al", "2b", 0, 0, 0.5], ["Se", "8i", 0.2465, 0.2465, 0.3727]], "relaxed_in": "r²SCAN", "starting_structure": "a calculated one from the Alexandria database"}, "values": {"unscreened_plasma_energy_of_free_electrons_eV": 2.56, "least_unscreened_plasma_energy_over_polarisations_eV": 2.25, "polarisation_of_plasmon_and_onset": "across c", "lowest_plasmon_eV": 1.45, "interband_onset_eV": null, "width_of_clear_window_above_plasmon_eV": 0.41, "reflectance_percent": {"450 nm": 18, "550 nm": 13, "633 nm": 12, "650 nm": 12}, "permittivity_at_633_nm": {"ε1": 3.8, "ε2": 1.2}, "interband_ε2": {"0.5 eV": 13, "0.75 eV": 5.9, "1 eV": 3.1, "1.25 eV": 0.95, "1.5 eV": 0.32, "2 eV": 1.1, "3 eV": 0.49, "5 eV": 11}, "colour_CIELAB": {"L*": 43, "a*": -1, "b*": -11, "C*": 11}, "sunlight_absorbed_by_an_opaque_piece_percent": 71, "daylight_through_a_10_nm_film_percent": 91, "width_of_hyperbolic_range_eV": 0.07, "absorption_of_a_small_sphere_in_water_um2_per_um3": {"400 to 700 nm": 2.1, "700 to 1350 nm": 18}, "mean_interband_ε2_from_800_to_2500_nm": 3.9}, "ground_state": {"method": "r²SCAN", "program": "dft", "energy_above_hull_meV_per_atom": 13, "magnetic_order": "none"}, "notes_on_the_results": {"notes": ["The free electrons' plasma energy is 2.56 eV (2.7 across c and 2.3 along c). The plasmon is given for light polarised across c, where the crystal conducts best. With the transitions between bands, the lowest plasmon lies at 1.45 eV, where that polarisation's ε₁ rises through zero and ε₂, with the free electrons' part, is 0.62. By axis, the lowest plasmons are: 1.45 eV across c and 1.23 eV along c.", "Up to 8 eV, the mean ε₂ of the transitions between bands has local peaks of 1.1 at 2.0 eV, 0.66 at 2.6 eV, 11 at 5.0 eV and 9.6 at 7.0 eV. For light polarised across c, the ε₂ of the transitions between bands is already over 1 at 0.3 eV, the lowest energy that is looked at, so no onset is given. But it falls under 1 higher up. Counting only energies below 5 eV, it stays there longest from 2.07 eV, and that stretch ends at 3.16 eV. It stays under 1 from the plasmon up to 1.87 eV, which is a clear window of 0.41 eV.", "At 633 nm, depending on the polarisation, it reflects 11% across c and 14% along c, a contrast of 3 points.", "Between 0.5 and 5 eV, a small sphere of it in water absorbs with its most prominent peak at 1.19 eV, where its cross-section for each volume is 58 μm² per μm³ and ε is −3.4 + 1.6i for the polarisation that absorbs most. The sphere's plasmon needs ε₁ near −3.5 and a small ε₂.", "From 1.30 eV to 1.37 eV the crystal is hyperbolic: ε₁ is negative for one polarisation and positive for another, and in both larger in size than ε₂. The loss matters least at 1.32 eV, where ε is −1.6 + 1.1i across c and 1.2 + 0.77i along c. Its lower end is set by the positive ε₁, and just beyond it ε is 0.85 + 0.86i along c. Its upper end is set by the negative ε₁, and just beyond it ε is −0.85 + 0.87i across c."]}, "run_times": {"this_property": ["r²SCAN single point with independent-particle optics (8 atoms, 392 k-points, 196-point k-mesh for the optics, 109 bands, k·p interpolation between the k-points): 74 s on 4 vCPUs (AMD EPYC)."]}}